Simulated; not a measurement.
{"formula": "Be3(AsO4)2", "space_group": "C2/c", "property": "relaxed structure and formation energy", "method": {"name": "r²SCAN", "program": "dft", "known_error": "On oxides and halides in our tests, it missed measured formation enthalpies by 0.07 eV per atom and volumes by 1% on average. Its competing phases and elements may have used any of our builds. Put on one zero, their energies agreed within 0.13 meV per atom in nine of ten, but about one magnetic run in fifty ended in another state."}, "notes": ["A learned potential took the relaxation's first steps, and DFT finished it. No distortion of lower symmetry was looked for, except any that an order of spins or orbitals brings, so the crystal may be unstable against one.", "The hull is built from a list of measured and predicted phases of these elements, in the same method. Most of those were relaxed by a learned potential and then loosely by DFT, which in a few left the potential's cell as it was.", "A label such as Be1 counts that element's sites, in the structure's order.", "The formation energy is relative to hcp Be, black As (not its usual form) and O₂ molecules.", "The gap in r²SCAN is typically 20 to 30% too narrow, by our tests."], "values": {"formation_energy_eV_per_atom": -2.086, "energy_above_hull_meV_per_atom": 0, "cohesive_energy_eV_per_atom": 5.15, "band_gap_eV": 5.12, "gap_is_direct": false, "least_direct_gap_eV": 5.23, "density_g_per_cm3": 3.68, "volume_Å3_per_atom": 10.59, "magnetic_order": "none", "dimensions_of_bonding": 3, "is_polar": false, "nearest_neighbours_Å": {"Be–O": 1.56, "As–O": 1.65}, "neighbours": {"Be1 and Be2": "4 O at 1.56 to 1.70 Å [BeO₄, with angles of 87 to 117°]", "As": "4 O at 1.65 to 1.72 Å [AsO₄ tetrahedron, angles 104 to 113°]", "O1": "2 Be at 1.68 and 1.70 Å and 1 As at 1.72 Å", "O2": "2 Be at 1.65 and 1.69 Å and 1 As at 1.71 Å", "O3 and O4": "1 Be at 1.56 to 1.60 Å and 1 As at 1.65 to 1.66 Å"}, "shortest_distances_of_other_pairs_Å": {"Be–Be": 2.42}, "lowest_mixture_of_other_formulas": [{"formula": "Be2As2O7", "space_group": "C2/c", "share_of_atoms": 0.846, "formation_energy_eV_per_atom": -1.859, "structure_is_by_analogy": true}, {"formula": "BeO", "space_group": "P6_3mc", "share_of_atoms": 0.154, "formation_energy_eV_per_atom": -2.978, "structure_is_from": "the Materials Project"}], "energy_above_that_mixture_meV_per_atom": -54}, "measured": ["Measured on Be3(AsO4)2 (phase not stated): formation enthalpy -2738.1 kJ/mol (298.15 K)."], "structure": {"cell": {"a": 7.878, "b": 5.254, "c": 13.744, "beta": 104.48}, "sites": [["Be", "4e", 0, 0.071, 0.25], ["Be", "8f", 0.0367, 0.3305, 0.0614], ["As", "8f", 0.2122, 0.1387, 0.63], ["O", "8f", 0.0728, 0.2652, 0.3509], ["O", "8f", 0.0942, 0.3696, 0.5553], ["O", "8f", 0.1599, 0.1055, 0.7392], ["O", "8f", 0.1806, 0.1253, 0.0629]], "relaxed_in": "r²SCAN", "before_relaxation": {"source": "a guess, made by putting other elements into another crystal's structure, and relaxing or resizing it with learned potentials", "space_group": "C2/c", "cell": {"a": 7.893, "b": 5.244, "c": 13.772, "beta": 104.4}, "sites": [["Be", "4e", 0, 0.0726, 0.25], ["Be", "8f", 0.0355, 0.3305, 0.0611], ["As", "8f", 0.2118, 0.1386, 0.63], ["O", "8f", 0.0735, 0.2656, 0.3511], ["O", "8f", 0.0934, 0.3696, 0.5554], ["O", "8f", 0.1598, 0.1042, 0.7392], ["O", "8f", 0.18, 0.126, 0.0629]]}}, "notes_on_the_results": {"notes": ["Through its 4 O, Be1 shares corners with 2 Be (Be–O–Be 125°) and 4 As. Through its 4 O, Be2 shares an edge with 1 Be, and corners with 1 Be (Be–O–Be 125°) and 4 As. Through its 4 O, As shares corners with 6 Be.", "Learned potentials relaxed some other structures of this formula and put them higher, and DFT didn't calculate them. The nearest is in space group P2_1/c, and is estimated to lie about 80 meV per atom higher.", "The relaxed crystal is itself among the listed phases, one built by analogy with a form of Zn₃P₂O₈.", "No moments survive from a start with parallel spins.", "The band gap is indirect, from the zone-boundary point k = (0.5, 0.5, −0.5) to Γ. The least direct gap lies at Γ. Here k is in the reciprocal axes of the conventional cell."]}, "run_times": {"relaxation_and_ground_state": ["The learned potential PET-MAD, first guess at the structure, which DFT may not use (26 atoms): 14 s on 4 vCPUs (Intel Xeon).", "r²SCAN single point (26 atoms, 36 k-points, spin-polarised): 23 s on 4 vCPUs (Intel Xeon).", "r²SCAN single point (26 atoms, 144 k-points): 6 s on 16 vCPUs (AMD EPYC).", "r²SCAN relaxation (26 atoms, 36 k-points, 5 steps): 5 s on 16 vCPUs (AMD EPYC).", "r²SCAN single point with band energies, 2 runs (26 atoms, 36 k-points): 8 s (bands at 78 k-points) and 12 s (bands at 18 k-points) on 16 vCPUs.", "Together these used 11 vCPU-minutes."]}}